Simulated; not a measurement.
{"formula": "Sn4SbAsTe2", "space_group": "P2/m", "property": "Bader charges", "method": {"name": "r²SCAN+rVV10, with Bader's analysis of the density", "program": "our DFT code", "known_error": "In our tests on over 100 crystals, our DFT code's and VASP's mean charges of an element differed by 0.01 e in the median, and by about 0.3 e at most, in perchlorates, where our DFT code's match a calculation with all the electrons."}, "notes": ["Sites are numbered by element in the order of the structure's list, and are given only where an element's atoms differ by 0.05 e or more.", "A Bader charge is not an oxidation state: in a salt it's usually smaller, and in an alloy it also counts how the atoms share the space.", "Our own script averages the atoms' charges, and gives any maximum of the density on a bond between two like atoms of a non-metal or metalloid to those atoms.", "Electrons between the atoms, as in an electride, count as an atom's unless the density has a maximum there.", "The values leave out spin–orbit coupling."], "structure": {"cell": {"a": 7.449, "b": 4.258, "c": 7.585, "beta": 109.12}, "sites": [["Sn", "2m", 0.2658, 0, 0.7732], ["Sn", "2n", 0.2542, 0.5, 0.2307], ["Sb", "1a", 0, 0, 0], ["As", "1e", 0.5, 0.5, 0], ["Te", "1f", 0, 0.5, 0.5], ["Te", "1g", 0.5, 0, 0.5]], "relaxed_in": "r²SCAN+rVV10", "starting_structure": "a calculated one from the Alexandria database"}, "values": {"mean_charges_e": {"Sn": 0.6, "Sb": -0.45, "As": -0.79, "Te": -0.58}, "charges_of_unlike_sites_e": {"Sn1": 0.63, "Sn2": 0.57, "Te1": -0.62, "Te2": -0.55}, "mean_basin_volumes_Å3": {"Sn": 24.5, "Sb": 31.4, "As": 27.6, "Te": 35.2}}, "ground_state": {"method": "r²SCAN+rVV10", "program": "our DFT code", "energy_above_hull_meV_per_atom": 45, "magnetic_order": "none"}, "run_times": {"this_property": ["Our DFT code, r²SCAN+rVV10 single point with Bader charges (8 atoms, 384 k-points): 17 s on 16 vCPUs (AMD EPYC)."]}}